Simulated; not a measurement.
{"formula": "Zr2V12P7", "space_group": "P-6", "property": "electric field gradients and quadrupole couplings", "method": {"name": "r²SCAN", "program": "dft", "known_error": "In our tests on 74 crystals, none a known magnet or with a U, 83 quadrupole couplings lay typically 10% from the measured ones, but small ones can be far off, and in four salts with nearly degenerate d orbitals Fe's Mössbauer splittings were mostly 1.6 to 3 times too large."}, "notes": ["The gradients are for atoms at rest. Vzz is the tensor's principal value of largest size. A coupling is the size of eQVzz/h, for the isotope's tabulated quadrupole moment Q (Stone, IAEA, INDC(NDS)-0833, 2021). A site's number counts its element's sites in the structure's order.", "The gradients are those of the magnetic state, whose order, uneven filling of the orbitals or slight distortion can give a site a gradient or an asymmetry that the structure's symmetry forbids. Where it makes a site's atoms differ, the largest is given. An NQR line leaves out the hyperfine field of that order, which would split it."], "caution": "Some of these results are doubtful; see the notes after them.", "values": {"sites": {"Zr1": {"Vzz_1e21_V_per_m2": -0.78, "asymmetry": 0.0, "isotope": "91Zr", "quadrupole_coupling_size_MHz": 3.33, "highest_NQR_line_MHz": 1.0}, "Zr2": {"Vzz_1e21_V_per_m2": 1.06, "asymmetry": 0.0, "isotope": "91Zr", "quadrupole_coupling_size_MHz": 4.5, "highest_NQR_line_MHz": 1.35}, "V1": {"Vzz_1e21_V_per_m2": 1.92, "asymmetry": 0.92, "Vzz_axis": "along c", "isotope": "51V", "quadrupole_coupling_size_MHz": 2.42, "highest_NQR_line_MHz": 0.471}, "V2": {"Vzz_1e21_V_per_m2": -1.58, "asymmetry": 0.39, "Vzz_axis": "at right angles to c", "isotope": "51V", "quadrupole_coupling_size_MHz": 1.98, "highest_NQR_line_MHz": 0.418}, "V3": {"Vzz_1e21_V_per_m2": -3.39, "asymmetry": 0.68, "Vzz_axis": "at right angles to c", "isotope": "51V", "quadrupole_coupling_size_MHz": 4.27, "highest_NQR_line_MHz": 0.87}, "V4": {"Vzz_1e21_V_per_m2": -3.07, "asymmetry": 0.49, "Vzz_axis": "at right angles to c", "isotope": "51V", "quadrupole_coupling_size_MHz": 3.86, "highest_NQR_line_MHz": 0.806}, "P1": {"Vzz_1e21_V_per_m2": 0.69, "asymmetry": 0.0}, "P2": {"Vzz_1e21_V_per_m2": 2.43, "asymmetry": 0.92}, "P3": {"Vzz_1e21_V_per_m2": 3.06, "asymmetry": 0.04}}}, "structure": {"cell": {"a": 9.94, "c": 3.291}, "sites": [["Zr", "1a", 0, 0, 0], ["Zr", "1d", "1/3", "2/3", 0.5], ["V", "3j", 0.102, 0.3811, 0], ["V", "3j", 0.3899, 0.2237, 0], ["V", "3k", 0.0551, 0.7647, 0.5], ["V", "3k", 0.5364, 0.1232, 0.5], ["P", "1e", "2/3", "1/3", 0], ["P", "3j", 0.0843, 0.6089, 0], ["P", "3k", 0.2386, 0.0421, 0.5]], "relaxed_in": "r²SCAN", "starting_structure": "a guess, made by putting other elements into another crystal's structure, and relaxing or resizing it with learned potentials"}, "ground_state": {"method": "r²SCAN", "program": "dft", "energy_above_hull_meV_per_atom": 0, "magnetic_order": "ferrimagnetic", "kind_of_order_is_decided_in_this_method": false}, "notes_on_the_results": {"notes": ["By Löwdin's projections, V1's d orbitals hold 4.13 electrons, and dxy + dx²−y² − (dxz + dyz)/2 − dz² is +0.07, with z along the axis of Vzz; V3's d orbitals hold 4.13 electrons, and dxy + dx²−y² − (dxz + dyz)/2 − dz² is −0.12, with z along the axis of Vzz; V4's d orbitals hold 4.06 electrons, and dxy + dx²−y² − (dxz + dyz)/2 − dz² is −0.11, with z along the axis of Vzz. These counts move charge from anions to cations, so they compare only between sites with like neighbours, and to about 0.03 electron. A positive imbalance makes Vzz more positive, but uneven p orbitals, which aren't counted, often outweigh it.", "At Zr1, Zr2, P1, P2 and P3, a coarser mesh of k-points may change the gradient by up to a quarter, or by 0.04 × 10²¹ V/m² where it is small.", "Where the asymmetry is near 1, Vzz's sign and axis say little.", "The remaining notes are on the crystal's structure and ground state.", "The magnetic order is undecided, since the lowest states are too close to rank with confidence. DFT often gives a metal weak moments that the real one lacks, so this one's may not be real."]}, "run_times": {"this_property": ["r²SCAN single point with electric field gradients, 2 runs (21 atoms, spin-polarised): 87 s (375 k-points) and 2.9 min (931 k-points) on 16 vCPUs (AMD EPYC).", "r²SCAN single point (21 atoms, 375 k-points, spin-polarised): 91 s on 16 vCPUs (AMD EPYC).", "Together these used 94 vCPU-minutes."]}}